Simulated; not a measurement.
{"formula": "SrNiCr2O8", "space_group": "R-3", "property": "effective masses", "method": {"name": "r²SCAN+U without spin–orbit coupling or phonons, as the bare bands' conductivity masses, averaged over each edge's carriers at 300 K", "program": "The DFT code and BoltzTraP2 26.3.1"}, "notes": ["A carrier's mass is the harmonic mean over directions.", "The distance to the next band is the least at one k-point, among the states within 0.1 eV of the edge.", "A density-of-states mass is that of one band with both spins which would hold as many carriers.", "The moments are held in their order, which a real crystal may have lost at 300 K. Another order, even of nearly the same energy, can halve or double a heavy mass.", "Values are capped at 50 mₑ. A heavier mass is only rough, and the interpolation's noise can make it far too light.", "These masses can depend strongly on the U, and with the same U two codes differed by a quarter in one of our tests. Real carriers in such a crystal may hop as small polarons, which are left out.", "Coordinates of k are in the reciprocal axes of the conventional cell.", "The remaining notes are on the crystal's structure and ground state.", "In our tests on oxides of divalent Mn or Ni, the gap in r²SCAN with a U was mostly too narrow, by up to 1.8 eV.", "r²SCAN+U can choose the wrong magnetic order, or give one to a crystal that really has none."], "caution": "Some of these results are doubtful; see the notes after them.", "values": {"electron_mass_mₑ": 7.4, "electron_masses_by_direction_mₑ": {"in the ab plane": 8.6, "along c": 5.9}, "electron_density_of_states_mass_mₑ": 13, "effective_density_of_conduction_states_at_300_K_per_cm3": 1.2e+21, "conduction_bottom_at": "near k = (0.45, −0.26, 0.5)", "distance_to_the_next_conduction_band_of_its_spin_eV": 0.0, "distance_to_the_conduction_bottom_of_the_other_spin_eV": 0.02, "hole_mass_mₑ": 4.2, "hole_masses_by_direction_mₑ": {"in the ab plane": 2.8, "along c": "over 50"}, "hole_density_of_states_mass_mₑ": 9.0, "effective_density_of_valence_states_at_300_K_per_cm3": 6.8e+20, "valence_top_at": "zone-boundary point k = (0, 0.5, 1)", "distance_to_the_next_valence_band_of_its_spin_eV": 0.03, "distance_to_the_valence_top_of_the_other_spin_eV": 0.39}, "structure": {"cell": {"a": 4.917, "c": 21.141}, "sites": [["Sr", "3a", 0, 0, 0], ["Ni", "3b", 0, 0, 0.5], ["Cr", "6c", 0, 0, 0.2458], ["O", "6c", 0, 0, 0.3233], ["O", "18f", 0.0095, 0.3504, 0.8903]], "relaxed_in": "r²SCAN+U (U = 2.4 eV on Ni and 1 eV on Cr)", "starting_structure": "a calculated one from the Alexandria database"}, "ground_state": {"method": "r²SCAN+U", "program": "dft", "energy_above_hull_meV_per_atom": 57, "magnetic_order": "ferromagnetic", "kind_of_order_is_decided_in_this_method": false}, "notes_on_the_results": {"notes": ["Holes, whose edge lies at the zone-boundary point k = (0, 0.5, 1): 2.82 mₑ in the ab plane and 290 along c, with a harmonic mean of 4.21. Their density-of-states mass, that of one band with both spins which would hold as many carriers as all their valleys do, is 8.98 mₑ. At the edge's own wavevector, the next band of its spin lies 0.31 eV lower. Among the states within 0.1 eV of the edge, that vertical distance falls to about 0.03 eV. The other spin's edge lies about 0.39 eV lower.", "The remaining notes are on the crystal's structure and ground state.", "The magnetic order is undecided, since the lowest states are too close to rank with confidence."], "on_the_method": {"known_error": "We have no test on magnets or on bands as narrow as its electrons' and holes', whose masses depend strongly on the functional and the U, and whose real carriers often hop as small polarons."}}, "run_times": {"this_property": ["r²SCAN+U single point with band energies, 6 runs (12 atoms, 256 k-points, spin-polarised): from 5 s (bands at 1 k-point) to 23 s (bands at 320 k-points) on 16 vCPUs (AMD EPYC), summing to 91 s.", "BoltzTraP2, band interpolation and Boltzmann transport (12 atoms, 12 bands, 598 irreducible k-points): 11 s on 4 vCPUs (AMD EPYC).", "Together these used 25 vCPU-minutes."]}}